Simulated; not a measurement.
{"formula": "Y2Cr2O7", "space_group": "I4_1/a", "property": "magnetic ground state among collinear orders", "method": {"name": "r²SCAN+U (U = 1 eV on Cr)", "program": "dft", "known_error": "On oxides and halides with a U in our tests, it told rightly whether a magnet has a net moment or is an antiferromagnet in 158 of 184, missed measured ordered moments by 0.3 μB on average, and gave an order to 10 of 11 that really have none. Its competing phases and elements may have used one too. Put on one zero, their energies agreed within 0.13 meV per atom in nine of ten, but about one magnetic run in fifty ended in another state."}, "notes": ["The moments are spins alone, and a site's is that within a sphere whose radius is about 0.4 of its atom's shortest bond.", "A label such as O3 counts that element's sites, in the structure's order."], "caution": "Some of these results are doubtful; see the notes after them.", "structure": {"origin_choice": 2, "cell": {"a": 7.036, "c": 9.936}, "sites": [["Y", "8c", 0, 0, 0], ["Cr", "8d", 0, 0, 0.5], ["O", "4a", 0, 0.25, 0.125], ["O", "8e", 0, 0.25, 0.422], ["O", "16f", 0.2021, 0.0471, 0.6306]], "relaxed_in": "r²SCAN+U (U = 1 eV on Cr)", "starting_structure": "a calculated one from the Materials Project"}, "values": {"magnetic_order": "ferromagnetic", "kind_of_order_is_decided_in_this_method": true, "net_moment_μB_per_formula_unit": 4.0, "magnetisation_T": 0.38, "site_moments_μB": {"Cr": 1.76, "O3": -0.05, "O2": -0.04}, "list_of_orders": [{"order": "parallel spins", "energy_meV_per_magnetic_atom": 0}, {"order": "spins opposed in 1/4 of the Cr–Cr pairs at 3.52 Å and half at 6.09 Å", "energy_meV_per_magnetic_atom": 18.8}, {"order": "spins opposed in 1/3 of the Cr–Cr pairs at 3.52 Å and 2/3 at 6.09 Å", "energy_meV_per_magnetic_atom": 24}, {"order": "spins opposed in 2/3 of the Cr–Cr pairs at 3.52 Å and 1/3 at 6.09 Å", "energy_meV_per_magnetic_atom": 42}]}, "ground_state": {"method": "r²SCAN+U", "program": "dft", "energy_above_hull_meV_per_atom": 38}, "notes_on_the_results": {"notes": ["By their coarse meshes of k-points, the list's energies can be several meV off.", "The crystal's relaxation began in space group P-1 with 22 atoms in the primitive cell, and ended within 0.03 Å of the higher symmetry of space group I4_1/a.", "Learned potentials relaxed some other structures of this formula and put them higher, and DFT didn't calculate them, so one may still be lower.", "This is the lowest state found from 14 collinear starts. The list's distances and energies, per Cr, are from rougher runs with fewer k-points, on the structure relaxed from parallel spins. With the two compared states relaxed and with the full k-points, the best other state lies 17.3 meV per Cr higher. The list leaves out further states, from +44 up.", "The electrons with a U may settle in several states, and this is the lowest that a search found in this cell.", "In our tests on oxides of tetravalent or pentavalent Cr, so narrow a gap in r²SCAN with a U was typically a quarter of HSE06's. So it may be several times too narrow, though the only one that we could set against measurement was too wide."]}}